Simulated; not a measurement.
{"material": "amorphous SiO₂/largely crystalline HfO₂ with an oxide layer of 75% C and 25% Al", "family": "dipole layers between amorphous silica and largely crystalline hafnia", "design": {"dopant": "C", "codopant": "Al", "share": 25}, "added_cations_1e14_per_cm2": {"Al": 1.81, "C": 5.44}, "method": "Learned potentials made this structure. NEP89 quenched the two films, and PET-MAD relaxed them, and then, with every mass set to 25 u, melted the middle of the stack at 5000 K, held it at 3200 K for 4.5 ps, cooled it to 1400 K in 9 ps and then to 100 K, and relaxed it. r²SCAN at 500 eV (PAW, Γ point, dipole correction) then relaxed it for up to 12 steps, towards 0.12 eV/Å. Atoms tagged 0 stayed where the potentials put them, and those tagged 2 moved as one body. The undoped stacks' and crystalline oxides' values were calculated beforehand in the DFT code, with the same PAW files. A threshold shift is the vacuum step of a blank, which is the same stack with a layer of HfO₂, less this stack's. In trials with C alone, no chain of bonds joined the silica to the hafnia in 12 of 16 cells. The shift of such a cell is that of two separate faces with the oxide between them, and not of a bonded gate stack. About half of the carbon was free CO₂.", "check_against_measurements": "This method missed its check: for six elements, differences between mean shifts were 0.32 V off, where 0.25 was allowed and predicting no change gives 0.44. That supports a large change's direction, and not its size. The other quantities are unchecked. Measured with Al alone, in other stacks: +40 mV for each 10¹⁴/cm² (Suarez-Segovia et al., IEEE Electron Device Letters), and +0.12 V for 0.56 nm of its oxide (Zheng et al., IEEE Transactions on Electron Devices, 2022). No measured shift was compared for C.", "limits": "There is no silicon channel, gate metal or fixed charge, and the layer was put at the interface by hand. The potentials have no explicit long-range electrostatics. PET-MAD's energies favour large dipoles more than r²SCAN's do, so it probably exaggerates differences between layers. The slab's free faces can set its gap. The melt's height is fixed by an assumed volume for each oxide, which the added thickness mostly repeats.", "note": "This is one small glass. Its step scatters from glass to glass by 0.6 to 1.2 V, depending on the layer, so only the mean of many is a prediction. A state's shares are as the DFT code divides it among the atoms, and another division would give other shares.", "zero_of_the_shifts": "The blank only adds HfO₂ to HfO₂, which should shift nothing, yet its vacuum step lies 0.26 ± 0.05 V from that of the stack with no layer, for an unknown cause. So the zero of these shifts is unsure by about that much, and those from the blank were mostly more negative than the measured ones.", "threshold_shift_of_all_cells_V": {"mean": -0.354, "standard_error": 0.119, "cells": 121, "mean_from_the_stack_with_no_layer": -0.088}, "r2SCAN": {"vacuum_step_hafnia_less_silica_eV": -1.532, "slab_gap_eV": 4.449, "highest_filled_state_shares": {"O": 0.93, "Si": 0.0, "Hf": 0.02, "Al": 0.0, "C": 0.04}, "lowest_empty_state_shares": {"O": 0.4, "Si": 0.0, "Hf": 0.6, "Al": 0.0, "C": 0.0}, "threshold_shift_V": -0.144, "largest_force_left_eV_per_angstrom": 1.847, "dopants": {"Al": {"effective_coordination_number": 3.46, "oxygen_bond_angstrom": 1.734, "share_of_its_oxygens_on_Si": 0.33, "share_of_its_oxygens_on_Hf": 0.5}, "C": {"effective_coordination_number": 2.21, "oxygen_bond_angstrom": 1.198, "share_of_its_oxygens_on_Si": 0.0, "share_of_its_oxygens_on_Hf": 0.5}}, "Si_O_Si_bridges": 47, "oxygens_on_one_Si": 2, "O_O_bonds": 0}, "structure_from_the_learned_potentials": {"cell_angstrom": [10.5, 10.5, 30.0], "elements": "O O O O Si O O Si Si Si O O Si O O O O Si Si O O O O O Si Si O Si O O O O O Si Si Si O Si Si Si Si O O O O O O Si O O O O O O O O O O Si Si Si O O Si O O Si O O O Si O O O Hf O O Hf O O O Hf O O Hf O Hf Hf O O O O Hf Hf Hf O O O Hf Hf O O O O O O O Hf Hf Hf Hf O O Hf Hf O O O O Hf O O Hf Hf O Hf O Hf O O O Hf O O O O O O Hf O O O O O O O O O O Al O O C O O Al C C O O C C O O O C O", "tags": "01001011111001110110111010011010100000000111001001101010000100000110111021211212122221222112111221122222221111111222111112112112121212122222121111111111111111111111111", "positions_angstrom": [[6.782, 2.084, 7.53], [9.317, 8.49, 10.575], [2.41, 1.189, 8.328], [6.141, 0.869, 5.291], [1.008, 6.465, 12.022], [6.708, 7.78, 6.559], [5.28, 7.264, 12.357], [10.415, 0.886, 11.545], [10.017, 5.301, 9.775], [6.437, 8.296, 11.836], [1.914, 3.656, 11.029], [4.824, 8.987, 5.412], [7.979, 6.825, 6.977], [3.283, 2.61, 12.839], [4.454, 6.172, 10.058], [0.642, 6.268, 10.452], [10.348, 5.186, 8.213], [2.512, 0.368, 9.768], [8.278, 7.478, 9.852], [9.706, 1.882, 7.933], [1.343, 0.715, 10.827], [7.862, 8.335, 12.694], [8.574, 5.931, 10.203], [5.014, 4.557, 7.728], [5.351, 0.698, 11.279], [10.426, 5.354, 6.597], [1.465, 5.712, 6.145], [0.486, 3.678, 11.781], [2.248, 9.333, 9.299], [2.702, 5.34, 8.423], [9.965, 3.884, 10.54], [10.083, 3.88, 6.041], [0.021, 2.259, 12.437], [9.359, 0.531, 8.767], [7.016, 2.098, 5.918], [4.957, 0.007, 6.019], [5.346, 5.989, 5.469], [6.513, 0.741, 8.388], [1.21, 9.049, 8.051], [5.143, 7.518, 6.079], [9.977, 2.309, 6.387], [6.791, 7.868, 10.313], [5.941, 4.169, 20.244], [0.613, 5.016, 12.733], [9.336, 6.486, 6.102], [7.905, 10.429, 8.406], [3.843, 0.598, 10.651], [2.366, 6.455, 7.296], [0.948, 1.643, 6.052], [5.772, 9.739, 11.826], [6.2, 1.104, 9.947], [7.331, 5.355, 7.167], [0.048, 7.595, 12.706], [8.602, 1.874, 5.578], [4.17, 3.595, 10.065], [1.222, 7.476, 7.841], [6.362, 3.542, 5.518], [3.753, 7.246, 6.942], [2.174, 0.802, 6.732], [4.105, 6.372, 11.648], [5.979, 4.816, 6.447], [10.334, 9.829, 8.326], [5.356, 10.391, 7.617], [4.13, 4.898, 9.044], [1.809, 9.721, 6.704], [2.593, 6.902, 12.025], [3.427, 3.593, 11.563], [3.577, 0.885, 5.911], [9.35, 0.942, 10.329], [4.139, 4.882, 12.293], [9.421, 8.644, 12.188], [8.545, 7.534, 8.297], [7.648, 5.587, 22.882], [9.516, 1.678, 21.083], [2.396, 6.706, 23.179], [9.275, 0.138, 17.081], [2.448, 6.631, 17.272], [9.398, 1.455, 23.18], [4.441, 2.574, 15.623], [7.646, 8.114, 22.69], [7.689, 6.892, 19.121], [4.146, 4.123, 24.279], [4.138, 2.866, 22.696], [5.896, 8.079, 24.642], [2.396, 1.458, 23.181], [0.63, 4.548, 19.015], [5.898, 6.705, 23.174], [4.146, 9.372, 24.277], [2.399, 5.272, 24.709], [0.719, 1.806, 19.079], [9.157, 9.437, 20.416], [0.643, 8.113, 22.693], [7.502, 8.232, 20.64], [2.432, 0.429, 19.295], [2.3, 5.715, 19.278], [5.9, 5.271, 24.703], [0.644, 2.864, 22.698], [5.942, 9.383, 20.384], [7.538, 2.886, 20.555], [5.897, 1.456, 23.179], [9.397, 2.828, 24.651], [2.394, 8.08, 24.649], [5.896, 0.02, 24.706], [2.398, 0.022, 24.707], [4.146, 0.341, 22.887], [7.646, 2.863, 22.695], [9.275, 4.187, 20.705], [9.456, 5.739, 19.428], [5.904, 5.776, 18.914], [0.682, 3.168, 20.566], [4.218, 8.424, 20.595], [6.379, 5.156, 14.61], [4.215, 5.852, 15.065], [0.646, 9.368, 24.278], [7.647, 9.368, 24.276], [9.397, 0.018, 24.707], [0.584, 7.237, 16.095], [2.491, 9.537, 20.823], [5.865, 6.874, 21.02], [9.556, 0.615, 19.378], [9.433, 6.95, 21.079], [7.647, 0.338, 22.889], [4.068, 7.945, 17.3], [4.204, 3.01, 20.469], [9.396, 8.077, 24.645], [0.663, 8.389, 20.551], [0.549, 7.018, 19.11], [7.648, 4.122, 24.276], [5.836, 1.814, 21.1], [9.396, 5.271, 24.705], [3.946, 1.942, 18.677], [0.647, 4.12, 24.282], [2.496, 1.686, 20.964], [5.896, 2.831, 24.647], [3.764, 9.441, 18.592], [0.647, 0.337, 22.888], [0.649, 5.586, 22.889], [2.395, 2.83, 24.652], [9.399, 6.704, 23.176], [4.138, 8.116, 22.693], [6.105, 3.93, 17.48], [4.146, 5.589, 22.888], [7.894, 1.648, 19.074], [2.312, 6.966, 20.977], [8.042, 3.131, 16.595], [0.816, 2.625, 15.989], [8.41, 0.613, 14.989], [9.948, 10.152, 12.513], [4.136, 6.945, 19.173], [4.482, 3.095, 17.351], [7.733, 8.188, 15.725], [3.9, 4.479, 18.446], [6.664, 8.587, 15.819], [2.508, 4.226, 20.705], [5.606, 9.106, 15.865], [4.571, 2.277, 13.918], [1.425, 1.749, 16.414], [5.303, 5.512, 14.843], [5.571, 1.601, 12.629], [2.04, 0.849, 16.833], [7.441, 3.772, 17.407], [8.83, 0.41, 16.034], [2.577, 8.324, 15.903], [0.738, 9.817, 19.05], [5.686, 6.822, 17.205], [1.738, 7.407, 16.353], [7.955, 4.494, 18.411]]}, "structure_after_r2SCAN": {"cell_angstrom": [10.5, 10.5, 30.0], "elements": "O O O O Si O O Si Si Si O O Si O O O O Si Si O O O O O Si Si O Si O O O O O Si Si Si O Si Si Si Si O O O O O O Si O O O O O O O O O O Si Si Si O O Si O O Si O O O Si O O O Hf O O Hf O O O Hf O O Hf O Hf Hf O O O O Hf Hf Hf O O O Hf Hf O O O O O O O Hf Hf Hf Hf O O Hf Hf O O O O Hf O O Hf Hf O Hf O Hf O O O Hf O O O O O O Hf O O O O O O O O O O Al O O C O O Al C C O O C C O O O C O", "tags": "01001011111001110110111010011010100000000111001001101010000100000110111021211212122221222112111221122222221111111222111112112112121212122222121111111111111111111111111", "positions_angstrom": [[6.782, 2.084, 7.53], [9.323, 8.466, 10.558], [2.41, 1.189, 8.328], [6.141, 0.869, 5.291], [1.013, 6.422, 12.056], [6.708, 7.78, 6.559], [5.315, 7.181, 12.337], [10.429, 0.855, 11.536], [10.02, 5.28, 9.779], [6.423, 8.247, 11.803], [1.895, 3.582, 11.037], [4.824, 8.987, 5.412], [7.979, 6.825, 6.977], [3.44, 2.46, 12.684], [4.458, 6.154, 10.064], [0.641, 6.231, 10.479], [10.348, 5.186, 8.213], [2.522, 0.355, 9.756], [8.284, 7.452, 9.843], [9.706, 1.882, 7.933], [1.363, 0.692, 10.83], [7.855, 8.316, 12.662], [8.576, 5.911, 10.2], [5.014, 4.557, 7.728], [5.387, 0.63, 11.195], [10.426, 5.354, 6.597], [1.465, 5.712, 6.145], [0.467, 3.642, 11.785], [2.254, 9.322, 9.291], [2.702, 5.34, 8.423], [9.962, 3.858, 10.535], [10.083, 3.88, 6.041], [0.011, 2.218, 12.432], [9.359, 0.531, 8.767], [7.016, 2.098, 5.918], [4.957, 0.007, 6.019], [5.346, 5.989, 5.469], [6.513, 0.741, 8.388], [1.21, 9.049, 8.051], [5.143, 7.518, 6.079], [9.977, 2.309, 6.387], [6.795, 7.848, 10.282], [6.953, 3.956, 19.591], [0.609, 4.969, 12.735], [9.336, 6.486, 6.102], [7.905, 10.429, 8.406], [3.872, 0.579, 10.6], [2.366, 6.455, 7.296], [0.948, 1.643, 6.052], [5.703, 9.659, 11.77], [6.23, 1.096, 9.914], [7.331, 5.355, 7.167], [0.027, 7.553, 12.709], [8.602, 1.874, 5.578], [4.15, 3.568, 10.012], [1.222, 7.476, 7.841], [6.362, 3.542, 5.518], [3.753, 7.246, 6.942], [2.174, 0.802, 6.732], [4.094, 6.33, 11.657], [5.979, 4.816, 6.447], [10.334, 9.829, 8.326], [5.356, 10.391, 7.617], [4.13, 4.898, 9.044], [1.809, 9.721, 6.704], [2.592, 6.877, 12.023], [3.423, 3.539, 11.497], [3.577, 0.885, 5.911], [9.357, 0.925, 10.332], [4.09, 4.824, 12.26], [9.428, 8.608, 12.165], [8.545, 7.534, 8.297], [8.62, 5.366, 22.207], [10.483, 1.446, 20.389], [3.368, 6.485, 22.504], [10.262, 0.234, 16.311], [3.459, 6.273, 16.619], [10.37, 1.233, 22.505], [4.97, 2.468, 15.276], [8.618, 7.892, 22.015], [8.671, 6.731, 18.467], [5.118, 3.901, 23.604], [5.11, 2.644, 22.021], [6.868, 7.857, 23.967], [3.368, 1.236, 22.505], [1.599, 4.34, 18.373], [6.87, 6.483, 22.499], [5.117, 9.15, 23.602], [3.371, 5.051, 24.034], [1.701, 1.606, 18.394], [10.117, 9.238, 19.704], [1.615, 7.891, 22.018], [8.482, 8.049, 19.974], [3.404, 0.216, 18.643], [3.26, 5.5, 18.662], [6.871, 5.049, 24.027], [1.616, 2.642, 22.023], [6.902, 9.172, 19.712], [8.501, 2.638, 19.884], [6.869, 1.234, 22.504], [10.369, 2.606, 23.975], [3.366, 7.858, 23.973], [6.868, -0.202, 24.03], [3.369, -0.2, 24.031], [5.118, 0.119, 22.212], [8.618, 2.641, 22.02], [10.211, 3.966, 19.994], [10.416, 5.53, 18.738], [6.896, 5.606, 18.299], [1.642, 2.95, 19.9], [5.178, 8.223, 19.922], [7.504, 5.03, 13.789], [5.364, 5.357, 14.595], [1.618, 9.147, 23.602], [8.619, 9.146, 23.6], [10.369, -0.204, 24.032], [1.774, 6.502, 15.111], [3.453, 9.327, 20.161], [6.839, 6.661, 20.334], [10.537, 0.42, 18.661], [10.412, 6.738, 20.4], [8.619, 0.117, 22.213], [5.009, 7.7, 16.635], [5.165, 2.828, 19.857], [10.368, 7.855, 23.97], [1.614, 8.177, 19.866], [1.513, 6.821, 18.414], [8.62, 3.9, 23.6], [6.805, 1.594, 20.43], [10.368, 5.049, 24.029], [4.918, 1.718, 18.114], [1.619, 3.898, 23.607], [3.446, 1.478, 20.318], [6.868, 2.609, 23.972], [4.698, 9.217, 17.907], [1.619, 0.115, 22.212], [1.621, 5.364, 22.214], [3.367, 2.608, 23.977], [10.371, 6.482, 22.5], [5.11, 7.894, 22.018], [7.019, 3.755, 16.81], [5.118, 5.368, 22.212], [8.874, 1.461, 18.353], [3.268, 6.764, 20.321], [8.971, 3.093, 15.837], [1.748, 2.164, 15.262], [8.64, 0.658, 14.695], [9.976, 10.105, 12.492], [5.081, 6.746, 18.516], [5.386, 2.944, 16.871], [8.687, 8.369, 15.457], [4.884, 4.262, 17.988], [7.548, 8.568, 15.3], [3.435, 4.021, 20.108], [6.418, 8.898, 15.176], [4.833, 2.243, 13.628], [2.371, 1.332, 15.75], [6.442, 5.206, 14.201], [5.834, 1.559, 12.441], [3.0, 0.453, 16.207], [8.354, 3.67, 16.684], [9.435, 0.502, 15.51], [3.604, 7.842, 15.119], [1.704, 9.608, 18.377], [6.662, 6.652, 16.589], [2.828, 6.862, 15.533], [8.882, 4.41, 17.663]]}, "run_times": ["melt and quench of 2 cells with the learned potential PET-MAD, 64 runs (167 atoms): 2,160 to 5,905 s each on 4 vCPUs (AMD EPYC, Intel Xeon).", "r²SCAN relaxation, 125 runs (167 atoms): 148 to 845 s each on 16 vCPUs (AMD EPYC, Intel Xeon).", "HSE06 single point, 4 runs (167 atoms): 375 to 515 s each on 16 vCPUs (AMD EPYC)."]}